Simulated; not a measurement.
{"material": "amorphous SiO₂/largely crystalline HfO₂ with an oxide layer of 75% Ge and 25% Ca", "family": "dipole layers between amorphous silica and largely crystalline hafnia", "design": {"dopant": "Ge", "codopant": "Ca", "share": 25}, "added_cations_1e14_per_cm2": {"Ca": 1.81, "Ge": 5.44}, "method": "Learned potentials made this structure. NEP89 quenched the two films, and PET-MAD relaxed them, and then, with every mass set to 25 u, melted the middle of the stack at 5000 K, held it at 3200 K for 4.5 ps, cooled it to 1400 K in 9 ps and then to 100 K, and relaxed it. r²SCAN at 500 eV (PAW, Γ point, dipole correction) then relaxed it for up to 12 steps, towards 0.12 eV/Å. Atoms tagged 0 stayed where the potentials put them, and those tagged 2 moved as one body. The undoped stacks' and crystalline oxides' values were calculated beforehand in the DFT code, with the same PAW files. A threshold shift is the vacuum step of a blank, which is the same stack with a layer of HfO₂, less this stack's.", "check_against_measurements": "This method missed its check: for six elements, differences between mean shifts were 0.32 V off, where 0.25 was allowed and predicting no change gives 0.44. That supports a large change's direction, and not its size. The other quantities are unchecked. No measured shift was compared for Ca. No measured shift was compared for Ge.", "limits": "There is no silicon channel, gate metal or fixed charge, and the layer was put at the interface by hand. The potentials have no explicit long-range electrostatics. PET-MAD's energies favour large dipoles more than r²SCAN's do, so it probably exaggerates differences between layers. The slab's free faces can set its gap. The melt's height is fixed by an assumed volume for each oxide, which the added thickness mostly repeats.", "note": "This is one small glass. Its step scatters from glass to glass by 0.6 to 1.2 V, depending on the layer, so only the mean of many is a prediction. A state's shares are as the DFT code divides it among the atoms, and another division would give other shares.", "zero_of_the_shifts": "The blank only adds HfO₂ to HfO₂, which should shift nothing, yet its vacuum step lies 0.26 ± 0.05 V from that of the stack with no layer, for an unknown cause. So the zero of these shifts is unsure by about that much, and those from the blank were mostly more negative than the measured ones. This layer's mean shift is negative from the blank and positive from the stack with no layer, so the calculation doesn't show which way it moves a threshold.", "threshold_shift_of_all_cells_V": {"mean": -0.26, "standard_error": 0.087, "cells": 128, "mean_from_the_stack_with_no_layer": 0.005}, "r2SCAN": {"vacuum_step_hafnia_less_silica_eV": -0.784, "slab_gap_eV": 3.646, "highest_filled_state_shares": {"O": 0.94, "Si": 0.0, "Hf": 0.06, "Ca": 0.0, "Ge": 0.0}, "lowest_empty_state_shares": {"O": 0.62, "Si": 0.04, "Hf": 0.07, "Ca": 0.01, "Ge": 0.25}, "threshold_shift_V": -0.631, "largest_force_left_eV_per_angstrom": 0.102, "dopants": {"Ca": {"effective_coordination_number": 4.77, "oxygen_bond_angstrom": 2.386, "share_of_its_oxygens_on_Si": 0.33, "share_of_its_oxygens_on_Hf": 0.44}, "Ge": {"effective_coordination_number": 4.04, "oxygen_bond_angstrom": 1.77, "share_of_its_oxygens_on_Si": 0.05, "share_of_its_oxygens_on_Hf": 0.65}}, "Si_O_Si_bridges": 47, "oxygens_on_one_Si": 2, "O_O_bonds": 0}, "structure_from_the_learned_potentials": {"cell_angstrom": [10.5, 10.5, 29.0], "elements": "O O O O O Si Si O Si Si Si O Si Si O O O Si O Si Si O O Si Si Si O O O O O Si O O O O O O O O Si O O O Si O O O O O O O O Si O O O Si Si O Si Si Si O Si O Si O O O O O Hf O O O Hf O Hf O O O O O O O Hf O O O Hf Hf O O O O Hf O O O O O O Hf Hf O Hf O Hf O O Hf O O Hf Hf O O Hf O Hf O Hf O Hf O Hf O O Hf O Hf O O Hf O O O O O O O Hf Hf Ca Ge O O O O Ca O O Ge Ge O O O O Ge O O O Ge O Ge", "tags": "1010110000001111001011010011000100110011101000010101110010110100101101102112222212121122122122212121111111122221112221122112111222121212212112111111111111111111111111", "positions_angstrom": [[9.847, 7.541, 10.723], [6.463, 9.793, 5.272], [8.287, 6.044, 12.225], [7.145, 3.904, 5.653], [5.824, 4.932, 12.566], [9.307, 0.836, 9.028], [5.062, 9.721, 6.11], [4.737, 3.018, 6.196], [2.286, 0.317, 6.19], [1.471, 7.931, 7.459], [6.609, 5.971, 8.545], [3.157, 4.156, 7.926], [2.108, 5.738, 12.025], [9.658, 6.034, 11.323], [1.228, 8.14, 9.038], [2.932, 4.903, 13.092], [5.326, 6.929, 8.171], [5.747, 4.28, 6.388], [2.633, 7.317, 12.37], [3.699, 2.698, 7.386], [0.297, 8.758, 10.198], [5.126, 3.246, 10.781], [3.79, 0.089, 5.554], [5.694, 3.276, 12.282], [8.681, 3.822, 6.221], [6.807, 9.943, 8.539], [9.88, 10.026, 9.796], [4.064, 8.702, 10.786], [4.597, 8.189, 6.0], [6.177, 4.528, 7.939], [0.676, 4.201, 8.565], [4.01, 2.278, 10.098], [8.748, 3.639, 7.841], [8.982, 10.395, 5.333], [0.472, 5.687, 12.194], [6.714, 5.849, 10.141], [1.889, 9.407, 6.901], [8.011, 6.479, 7.825], [9.709, 2.233, 9.765], [7.665, 0.745, 9.016], [2.157, 4.271, 9.246], [4.516, 2.015, 8.605], [3.914, 0.908, 10.913], [9.978, 0.842, 7.549], [9.97, 1.032, 5.933], [5.452, 10.163, 7.649], [8.366, 7.775, 5.51], [2.52, 2.914, 10.086], [2.732, 6.909, 7.206], [1.365, 9.315, 11.298], [0.962, 0.732, 5.326], [3.365, 9.974, 12.939], [7.254, 2.844, 12.452], [2.808, 8.849, 11.832], [9.45, 2.54, 5.574], [2.49, 1.681, 7.063], [6.028, 7.484, 12.062], [7.912, 9.303, 5.851], [5.638, 8.833, 11.177], [6.529, 9.014, 9.848], [9.066, 6.73, 6.565], [6.747, 6.036, 11.734], [4.341, 6.862, 6.861], [4.889, 5.607, 5.956], [4.49, 0.566, 12.387], [9.337, 5.275, 5.883], [9.728, 3.734, 9.125], [5.82, 10.13, 12.163], [0.046, 7.358, 6.895], [2.333, 5.447, 10.377], [9.364, 4.864, 10.225], [7.828, 9.237, 7.485], [9.598, 9.328, 22.188], [1.491, 5.82, 19.877], [4.415, 0.394, 18.116], [0.211, 0.578, 21.908], [6.93, 7.578, 23.279], [5.779, 2.328, 23.718], [4.339, 2.326, 22.198], [2.97, 9.319, 23.661], [9.268, 9.303, 20.06], [0.526, 5.828, 23.724], [9.331, 2.349, 20.044], [5.779, 5.831, 23.718], [2.574, 6.748, 15.43], [9.635, 1.826, 13.653], [6.931, 4.078, 23.284], [2.969, 5.823, 23.672], [4.052, 9.253, 20.066], [0.212, 4.076, 21.912], [9.596, 2.328, 22.191], [2.743, 7.507, 19.667], [2.933, 0.576, 21.713], [5.459, 4.076, 21.902], [2.97, 2.318, 23.677], [3.761, 7.682, 17.887], [9.597, 5.828, 22.187], [4.113, 2.378, 19.831], [0.527, 2.325, 23.728], [1.397, 4.086, 18.026], [6.599, 4.107, 17.819], [4.837, 2.043, 13.053], [1.389, 9.425, 16.625], [2.975, 0.61, 16.291], [0.087, 5.805, 18.354], [1.337, 7.37, 17.953], [0.055, 9.165, 18.289], [5.46, 7.574, 21.893], [4.342, 5.824, 22.198], [2.936, 7.564, 21.712], [8.218, 2.332, 23.656], [7.807, 7.454, 19.571], [6.849, 9.347, 19.191], [3.975, 5.891, 20.125], [1.679, 7.573, 23.297], [1.677, 4.073, 23.304], [8.187, 4.078, 21.699], [9.278, 7.534, 18.139], [5.305, 2.41, 18.105], [8.186, 0.582, 21.699], [6.927, 0.579, 23.282], [9.344, 5.738, 19.991], [2.9, 0.543, 19.622], [8.218, 9.329, 23.649], [2.775, 4.203, 19.633], [1.601, 2.349, 20.019], [8.056, 0.588, 19.517], [2.934, 4.066, 21.72], [0.528, 9.326, 23.725], [4.344, 9.324, 22.19], [6.768, 2.265, 19.692], [1.679, 0.574, 23.3], [1.871, 1.125, 17.878], [0.215, 7.579, 21.903], [7.81, 4.072, 19.63], [5.779, 9.328, 23.711], [8.219, 5.832, 23.651], [1.552, 9.402, 19.587], [8.189, 7.576, 21.696], [7.15, 1.186, 17.528], [6.262, 7.064, 17.942], [5.457, 0.578, 21.896], [0.286, 2.345, 18.544], [5.357, 9.011, 17.784], [4.323, 6.538, 13.994], [5.527, 5.501, 17.47], [6.651, 9.312, 16.263], [10.335, 2.525, 16.273], [8.126, 3.833, 15.024], [5.048, 5.516, 15.815], [2.901, 4.458, 15.967], [9.295, 10.421, 15.697], [9.709, 0.543, 18.26], [2.533, 8.045, 16.533], [10.417, 1.162, 15.091], [10.313, 5.475, 16.229], [9.225, 3.97, 18.034], [6.853, 5.742, 19.979], [4.142, 4.382, 18.042], [7.56, 0.252, 16.076], [7.025, 1.21, 14.701], [4.118, 2.26, 16.354], [1.604, 1.033, 14.862], [8.02, 2.423, 13.948], [3.887, 9.306, 16.038], [9.378, 4.057, 16.217]]}, "structure_after_r2SCAN": {"cell_angstrom": [10.5, 10.5, 29.0], "elements": "O O O O O Si Si O Si Si Si O Si Si O O O Si O Si Si O O Si Si Si O O O O O Si O O O O O O O O Si O O O Si O O O O O O O O Si O O O Si Si O Si Si Si O Si O Si O O O O O Hf O O O Hf O Hf O O O O O O O Hf O O O Hf Hf O O O O Hf O O O O O O Hf Hf O Hf O Hf O O Hf O O Hf Hf O O Hf O Hf O Hf O Hf O Hf O O Hf O Hf O O Hf O O O O O O O Hf Hf Ca Ge O O O O Ca O O Ge Ge O O O O Ge O O O Ge O Ge", "tags": "1010110000001111001011010011000100110011101000010101110010110100101101102112222212121122122122212121111111122221112221122112111222121212212112111111111111111111111111", "positions_angstrom": [[9.852, 7.527, 10.701], [6.463, 9.793, 5.272], [8.326, 6.035, 12.216], [7.145, 3.904, 5.653], [5.947, 4.824, 12.556], [9.328, 0.824, 9.042], [5.062, 9.721, 6.11], [4.737, 3.018, 6.196], [2.286, 0.317, 6.19], [1.471, 7.931, 7.459], [6.609, 5.971, 8.545], [3.157, 4.156, 7.926], [2.157, 5.673, 11.914], [9.683, 6.018, 11.303], [1.241, 8.156, 9.032], [3.044, 4.688, 12.763], [5.326, 6.929, 8.171], [5.747, 4.28, 6.388], [2.67, 7.215, 12.43], [3.699, 2.698, 7.386], [0.32, 8.74, 10.215], [5.091, 3.217, 10.771], [3.79, 0.089, 5.554], [5.681, 3.192, 12.257], [8.681, 3.822, 6.221], [6.807, 9.943, 8.539], [9.931, 10.03, 9.812], [4.048, 8.63, 10.803], [4.597, 8.189, 6.0], [6.177, 4.528, 7.939], [0.676, 4.201, 8.565], [3.969, 2.263, 10.098], [8.748, 3.639, 7.841], [8.982, 10.395, 5.333], [0.523, 5.642, 12.12], [6.731, 5.82, 10.132], [1.889, 9.407, 6.901], [8.011, 6.479, 7.825], [9.726, 2.23, 9.762], [7.684, 0.724, 9.035], [2.156, 4.286, 9.218], [4.516, 2.015, 8.605], [3.828, 0.895, 10.92], [9.978, 0.842, 7.549], [9.97, 1.032, 5.933], [5.452, 10.163, 7.649], [8.366, 7.775, 5.51], [2.497, 2.939, 10.071], [2.732, 6.909, 7.206], [1.386, 9.214, 11.351], [0.962, 0.732, 5.326], [3.404, 9.902, 12.971], [7.16, 2.511, 12.334], [2.829, 8.749, 11.892], [9.45, 2.54, 5.574], [2.49, 1.681, 7.063], [6.059, 7.441, 12.027], [7.912, 9.303, 5.851], [5.632, 8.774, 11.151], [6.508, 8.974, 9.81], [9.066, 6.73, 6.565], [6.786, 5.996, 11.73], [4.341, 6.862, 6.861], [4.889, 5.607, 5.956], [4.468, 0.526, 12.366], [9.337, 5.275, 5.883], [9.732, 3.726, 9.12], [5.802, 10.124, 12.06], [0.046, 7.358, 6.895], [2.337, 5.53, 10.251], [9.352, 4.861, 10.202], [7.828, 9.237, 7.485], [9.361, 8.324, 21.943], [1.287, 4.816, 19.663], [4.159, -0.645, 17.806], [-0.027, -0.425, 21.664], [6.692, 6.574, 23.034], [5.541, 1.324, 23.473], [4.101, 1.322, 21.954], [2.733, 8.316, 23.416], [9.035, 8.312, 19.814], [0.288, 4.825, 23.479], [9.102, 1.346, 19.786], [5.541, 4.828, 23.473], [2.333, 5.747, 15.253], [9.369, 1.044, 13.405], [6.693, 3.075, 23.039], [2.731, 4.819, 23.427], [3.828, 8.267, 19.839], [-0.026, 3.073, 21.667], [9.358, 1.325, 21.946], [2.558, 6.52, 19.434], [2.696, -0.427, 21.468], [5.221, 3.072, 21.657], [2.732, 1.315, 23.432], [3.557, 6.773, 17.644], [9.359, 4.825, 21.942], [3.888, 1.366, 19.541], [0.289, 1.322, 23.483], [1.206, 3.069, 17.819], [6.41, 3.081, 17.543], [4.772, 2.006, 13.053], [1.151, 8.441, 16.401], [2.716, -0.417, 15.988], [-0.104, 4.819, 18.169], [1.138, 6.394, 17.765], [-0.172, 8.184, 18.086], [5.222, 6.571, 21.648], [4.104, 4.821, 21.953], [2.698, 6.56, 21.468], [7.98, 1.328, 23.411], [7.594, 6.449, 19.326], [6.642, 8.359, 18.892], [3.766, 4.896, 19.864], [1.441, 6.57, 23.052], [1.439, 3.07, 23.059], [7.949, 3.074, 21.454], [9.081, 6.539, 17.915], [5.077, 1.402, 17.819], [7.948, -0.421, 21.454], [6.69, -0.425, 23.037], [9.103, 4.755, 19.77], [2.675, -0.462, 19.363], [7.98, 8.325, 23.404], [2.576, 3.193, 19.384], [1.376, 1.316, 19.787], [7.827, -0.396, 19.262], [2.696, 3.062, 21.475], [0.29, 8.322, 23.48], [4.106, 8.321, 21.945], [6.534, 1.261, 19.437], [1.441, -0.43, 23.055], [1.647, 0.117, 17.614], [-0.023, 6.575, 21.658], [7.587, 3.059, 19.384], [5.541, 8.324, 23.466], [7.981, 4.828, 23.406], [1.326, 8.419, 19.366], [7.951, 6.572, 21.451], [6.886, 0.195, 17.264], [6.082, 6.098, 17.661], [5.219, -0.426, 21.652], [0.086, 1.338, 18.303], [5.179, 8.046, 17.481], [4.237, 6.142, 14.086], [5.368, 4.505, 17.241], [6.334, 8.438, 15.862], [10.105, 1.569, 16.039], [7.945, 3.059, 14.896], [4.866, 4.604, 15.595], [2.783, 3.53, 15.695], [8.979, 9.526, 15.342], [9.467, -0.457, 17.986], [2.266, 7.052, 16.335], [10.122, 0.264, 14.802], [10.231, 4.529, 16.047], [9.042, 3.022, 17.821], [6.616, 4.733, 19.669], [3.965, 3.391, 17.792], [7.273, -0.619, 15.74], [6.752, 0.523, 14.49], [3.847, 1.252, 16.092], [1.297, 0.023, 14.606], [7.79, 1.724, 13.75], [3.622, 8.247, 15.656], [9.246, 3.149, 16.026]]}, "run_times": ["melt and quench of 2 cells with the learned potential PET-MAD, 64 runs (166 atoms): 2,285 to 4,811 s each on 4 vCPUs (AMD EPYC, Intel Xeon).", "r²SCAN relaxation, 128 runs (166 atoms): 95 to 694 s each on 16 vCPUs (AMD EPYC, Intel Xeon).", "HSE06 single point, 4 runs (166 atoms): 393 to 558 s each on 16 vCPUs (AMD EPYC)."]}